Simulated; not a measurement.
{"formula": "C10H8F5O4Re", "space_group": "P-1", "property": "band gap", "method": {"name": "HSE06, without phonons or spin–orbit coupling, but for the values that name the coupling", "program": "dft", "known_error": ""}, "notes": ["The change that spin–orbit coupling makes to the gap is from HSE06 made self-consistent with it.", "Coordinates of k are in the reciprocal axes of the conventional cell."], "structure": {"cell": {"a": 6.496, "b": 9.313, "c": 9.881, "alpha": 71.57, "beta": 83.46, "gamma": 80.26}, "sites": [["Re", "2i", 0.0467, 0.0869, 0.3368], ["H", "2i", 0.0391, 0.4668, 0.6898], ["H", "2i", 0.1469, 0.795, 0.22], ["H", "2i", 0.1462, 0.306, 0.8268], ["H", "2i", 0.1251, 0.6937, 0.4067], ["H", "2i", 0.2715, 0.3871, 0.5062], ["H", "2i", 0.3798, 0.1173, 0.5404], ["H", "2i", 0.4041, 0.0811, 0.7264], ["H", "2i", 0.4411, 0.3472, 0.6457], ["C", "2i", 0.0391, 0.7505, 0.3106], ["C", "2i", 0.1072, 0.347, 0.7152], ["C", "2i", 0.2347, 0.8038, 0.7695], ["C", "2i", 0.2892, 0.8356, 0.8883], ["C", "2i", 0.2991, 0.3196, 0.6167], ["C", "2i", 0.3155, 0.1505, 0.6346], ["C", "2i", 0.3665, 0.6882, 0.7289], ["C", "2i", 0.4035, 0.3516, 0.0854], ["C", "2i", 0.4578, 0.3908, 0.1995], ["C", "2i", 0.4675, 0.7613, 0.9598], ["O", "2i", 0.0994, 0.1181, 0.6644], ["O", "2i", 0.1041, 0.2542, 0.3467], ["O", "2i", 0.178, 0.9426, 0.4843], ["O", "2i", 0.1875, 0.0629, 0.188], ["F", "2i", 0.1726, 0.9418, 0.9391], ["F", "2i", 0.2299, 0.4222, 0.0203], ["F", "2i", 0.3259, 0.6445, 0.6193], ["F", "2i", 0.342, 0.5062, 0.2378], ["F", "2i", 0.4841, 0.201, 0.9296]], "relaxed_in": "r²SCAN+rVV10", "starting_structure": "a measured one from the Crystallography Open Database"}, "values": {"band_gap_eV": 3.3, "gap_type": "indirect", "valence_top_at": "zone-boundary point k = (0.5, 0.5, 0.5)", "conduction_bottom_at": "zone-boundary point k = (0, 0, 0.5)", "least_direct_gap_eV": 3.33, "least_direct_gap_at": "zone-boundary point k = (0.5, 0, 0)", "band_gap_with_spin_orbit_eV": 3.25, "least_direct_gap_with_spin_orbit_eV": 3.28}, "ground_state": {"method": "r²SCAN+rVV10", "program": "dft", "energy_above_hull_meV_per_atom": 353, "band_gap_eV": 2.4, "band_gap_with_spin_orbit_eV": 2.35, "magnetic_order": "none"}, "notes_on_the_results": {"notes": ["The remaining notes are on the crystal's structure and ground state.", "Its volume ends 6% smaller than in the measured structure from which it began. The calculation leaves out thermal and zero-point expansion."]}, "run_times": {"this_property": ["HSE06 single point with band energies (56 atoms, 18 k-points, bands at 8 k-points): 66 s on 32 vCPUs (Intel Xeon).", "HSE06 single point with band energies (56 atoms, 8 k-points, bands at 1 k-point): 14 s on 16 vCPUs (AMD EPYC).", "HSE06+SOC single point with band energies (56 atoms, 8 k-points, bands at 1 k-point): 3.0 min on 32 vCPUs (Intel Xeon).", "Together these used 2.2 vCPU-hours."]}}